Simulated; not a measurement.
{"formula": "RhAuGa4", "space_group": "Imma", "property": "Mössbauer parameters", "of": {"nucleus": "197Au"}, "method": {"name": "r²SCAN", "program": "dft", "known_error": "Those of linear gold(I) were 11 to 38% too small, and those of square-planar gold(III) up to 1.9 mm/s off, most of all where the measured one is near zero."}, "notes": ["Spin–orbit coupling is left out, which can move the gradients at and beside Au. In our tests it moved some heavy elements' by next to nothing, and Bi's in Bi₂Se₃ by over half.", "The line was fitted to shifts from −1.47 to +2.45 mm/s, so one outside that range may be further off."], "values": {"sites": {"Au": {"isomer_shift_mm_per_s": null, "quadrupole_splitting_mm_per_s": -1.23, "Vzz_1e21_V_per_m2": -11.6, "asymmetry": 0.06, "Vzz_axis": "along b"}}}, "structure": {"cell": {"a": 5.881, "b": 6.218, "c": 11.623}, "sites": [["Rh", "4e", 0, 0.25, 0.1191], ["Au", "4e", 0, 0.25, 0.6323], ["Ga", "8f", 0.2387, 0, 0], ["Ga", "8g", 0.25, 0.0279, 0.25]], "relaxed_in": "r²SCAN", "starting_structure": "a calculated one from the Alexandria database"}, "ground_state": {"method": "r²SCAN", "program": "dft", "energy_above_hull_meV_per_atom": 33, "magnetic_order": "none"}, "notes_on_the_results": {"notes": ["The parameters are for atoms at rest. Velocities are for the γ ray of 77.3 keV. The splitting has the sign of eQVzz, for the ground level's tabulated quadrupole moment Q of +547 mb (Stone, IAEA, INDC(NDS)-0833, 2021).", "At Au the isomer shift comes out as +5.07 mm/s.", "At Au, a coarser mesh of k-points changes the quadrupole splitting by 0.08 mm/s.", "By Löwdin's projections in the DFT code, Au's d orbitals hold 9.52 electrons, and dxy + dx²−y² − (dxz + dyz)/2 − dz² is +0.03, with z along the axis of Vzz. These counts move charge from anions to cations, so they compare only between sites with like neighbours, and to about 0.03 electron. A positive imbalance makes Vzz more positive, but uneven p orbitals, which aren't counted, often outweigh it.", "The isomer shift is against a source in Pt, from the density at the nucleus by a straight line that is fitted to the measured shifts of 12 sites. It misses those by nearly a fifth of their range, so the shift isn't given as a value.", "The remaining notes are on the crystal's structure and ground state.", "The crystal's relaxation began in space group C2/m with 12 atoms in the primitive cell, and ended within 0.03 Å of the higher symmetry of space group Imma."]}, "run_times": {"this_property": ["r²SCAN single point with electric field gradients (12 atoms, 864 k-points): 23 s on 16 vCPUs (Intel Xeon).", "r²SCAN single point with electric field gradients on a coarser k-mesh as a check (12 atoms, 432 k-points): 95 s on 4 vCPUs (Intel Xeon).", "r²SCAN single point (12 atoms, 432 k-points): 27 s on 16 vCPUs (AMD EPYC).", "Together these used 20 vCPU-minutes."]}}